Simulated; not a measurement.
{"material": "amorphous SiO₂/largely crystalline HfO₂ with an oxide layer of 75% Nb and 25% Sr", "family": "dipole layers between amorphous silica and largely crystalline hafnia", "design": {"dopant": "Sr", "codopant": "Nb", "share": 75}, "added_cations_1e14_per_cm2": {"Nb": 5.44, "Sr": 1.81}, "method": "Learned potentials made this structure. NEP89 quenched the two films, and PET-MAD relaxed them, and then, with every mass set to 25 u, melted the middle of the stack at 5000 K, held it at 3200 K for 4.5 ps, cooled it to 1400 K in 9 ps and then to 100 K, and relaxed it. r²SCAN at 500 eV (PAW, Γ point, dipole correction) then relaxed it for up to 12 steps, towards 0.12 eV/Å. Atoms tagged 0 stayed where the potentials put them, and those tagged 2 moved as one body. The undoped stacks' and crystalline oxides' values were calculated beforehand in the DFT code, with the same PAW files. A threshold shift is the vacuum step of a blank, which is the same stack with a layer of HfO₂, less this stack's.", "check_against_measurements": "This method missed its check: for six elements, differences between mean shifts were 0.32 V off, where 0.25 was allowed and predicting no change gives 0.44. That supports a large change's direction, and not its size. The other quantities are unchecked. No measured shift was compared for Nb. Measured with Sr alone, in other stacks: the most negative of five caps of unknown dose (Kirsch et al., Applied Physics Letters, 2008), whose shifts were 0.25 to 0.6 V in size (Sivasubramani et al., VLSI Symposium 2007).", "limits": "There is no silicon channel, gate metal or fixed charge, and the layer was put at the interface by hand. The potentials have no explicit long-range electrostatics. PET-MAD's energies favour large dipoles more than r²SCAN's do, so it probably exaggerates differences between layers. The slab's free faces can set its gap. The melt's height is fixed by an assumed volume for each oxide, which the added thickness mostly repeats.", "note": "This is one small glass. Its step scatters from glass to glass by 0.6 to 1.2 V, depending on the layer, so only the mean of many is a prediction. A state's shares are as the DFT code divides it among the atoms, and another division would give other shares.", "zero_of_the_shifts": "The blank only adds HfO₂ to HfO₂, which should shift nothing, yet its vacuum step lies 0.26 ± 0.05 V from that of the stack with no layer, for an unknown cause. So the zero of these shifts is unsure by about that much, and those from the blank were mostly more negative than the measured ones.", "threshold_shift_of_all_cells_V": {"mean": -0.516, "standard_error": 0.071, "cells": 128, "mean_from_the_stack_with_no_layer": -0.252}, "r2SCAN": {"vacuum_step_hafnia_less_silica_eV": -0.51, "slab_gap_eV": 2.51, "highest_filled_state_shares": {"O": 0.95, "Si": 0.0, "Hf": 0.05, "Nb": 0.0, "Sr": 0.0}, "lowest_empty_state_shares": {"O": 0.32, "Si": 0.01, "Hf": 0.03, "Nb": 0.64, "Sr": 0.0}, "threshold_shift_V": -1.192, "largest_force_left_eV_per_angstrom": 0.094, "dopants": {"Nb": {"effective_coordination_number": 4.59, "oxygen_bond_angstrom": 1.909, "share_of_its_oxygens_on_Si": 0.27, "share_of_its_oxygens_on_Hf": 0.62}, "Sr": {"effective_coordination_number": 5.06, "oxygen_bond_angstrom": 2.508, "share_of_its_oxygens_on_Si": 0.83, "share_of_its_oxygens_on_Hf": 0.08}}, "Si_O_Si_bridges": 43, "oxygens_on_one_Si": 11, "O_O_bonds": 0}, "structure_from_the_learned_potentials": {"cell_angstrom": [10.5, 10.5, 29.0], "elements": "O O O O O Si Si Si Si O Si Si O O O O O O O O Si Si O O Si Si O O O O Si O O Si Si O O Si O O Si Si Si Si O Si O O O O O O Si Si O O O Si O O O O O Si O O O O O Si O O Hf O Hf Hf Hf Hf O O O O O O O O O O O Hf O O O O O O O O O O O O O O Hf Hf Hf O O O O O Hf Hf Hf O O O O O Hf Hf Hf Hf Hf Hf O Hf O Hf Hf O O O O O Hf Hf O O Hf O O O O O O O Nb O Sr O Nb O O O O O O Nb O Nb Sr O O Nb O O Nb", "tags": "0110100111100100111001010110001111000011111110111000011100000000001110012211112111212112212221211212122112122121212112121221222211221111212221121111111111111111111111111", "positions_angstrom": [[1.5, 6.109, 8.349], [10.333, 10.24, 11.575], [0.412, 8.087, 12.854], [9.453, 1.032, 5.022], [9.392, 6.103, 13.612], [4.208, 8.184, 6.027], [9.647, 2.476, 5.817], [8.219, 5.015, 13.67], [10.219, 6.717, 12.292], [3.987, 9.221, 10.484], [8.059, 4.521, 9.248], [3.072, 6.487, 8.216], [7.533, 4.379, 7.718], [1.22, 3.379, 14.67], [8.498, 3.562, 5.404], [2.8, 2.696, 7.341], [2.15, 1.527, 9.591], [1.961, 2.565, 12.013], [5.967, 7.595, 11.178], [9.347, 2.106, 7.38], [7.524, 4.675, 6.132], [0.318, 9.673, 13.03], [7.769, 8.031, 7.461], [7.6, 3.275, 10.227], [6.704, 9.218, 7.491], [0.605, 5.36, 9.506], [8.7, 7.414, 11.594], [3.265, 4.152, 5.257], [8.193, 6.123, 5.748], [9.105, 8.671, 5.221], [1.409, 2.614, 10.506], [6.299, 2.445, 15.498], [9.111, 0.294, 9.501], [9.494, 0.952, 10.942], [9.963, 10.041, 5.534], [0.976, 9.902, 5.014], [5.645, 8.907, 6.306], [2.952, 1.328, 8.206], [5.828, 0.574, 10.794], [10.338, 2.26, 10.593], [7.262, 6.647, 11.415], [4.313, 7.668, 10.913], [8.963, 0.003, 15.527], [7.52, 2.863, 11.82], [9.679, 4.71, 9.097], [2.338, 2.895, 5.785], [9.83, 9.953, 16.743], [3.713, 6.709, 9.724], [7.426, 5.8, 10.026], [3.351, 7.867, 7.38], [0.69, 3.065, 5.652], [9.98, 10.101, 7.156], [4.397, 5.188, 5.895], [5.048, 10.27, 9.706], [5.943, 9.161, 8.893], [8.587, 3.796, 12.638], [5.934, 4.643, 5.692], [2.359, 10.478, 5.629], [3.961, 5.355, 7.464], [3.424, 9.337, 5.207], [2.252, 0.192, 7.261], [2.692, 1.472, 5.035], [4.458, 0.77, 8.47], [8.807, 7.499, 6.354], [10.143, 7.243, 7.217], [4.354, 6.725, 5.28], [0.25, 6.506, 10.621], [1.551, 4.144, 10.018], [8.235, 1.35, 11.868], [9.003, 0.622, 7.937], [7.481, 0.161, 7.508], [3.736, 7.222, 12.366], [4.002, 5.056, 23.557], [5.152, 3.305, 23.982], [7.778, 8.304, 19.662], [1.623, 2.862, 16.637], [2.698, 8.499, 19.712], [0.136, 10.228, 18.524], [10.402, 3.315, 23.986], [1.648, 10.258, 20.242], [0.99, 5.566, 12.644], [1.862, 3.336, 20.36], [2.71, 3.313, 23.933], [9.692, 1.184, 19.472], [5.472, 5.056, 22.168], [2.578, 4.156, 17.826], [0.458, 5.189, 19.2], [5.471, 8.558, 22.165], [10.398, 10.314, 23.981], [5.53, 0.103, 18.512], [7.956, 10.312, 23.931], [7.998, 8.562, 21.974], [5.473, 1.559, 22.163], [8.252, 6.306, 18.55], [2.707, 10.31, 23.928], [6.945, 10.378, 20.126], [2.937, 8.532, 15.159], [2.751, 1.565, 21.973], [4.321, 1.551, 19.054], [2.749, 8.563, 21.969], [9.63, 8.757, 19.393], [5.149, 10.308, 23.978], [5.147, 6.806, 23.98], [0.154, 6.619, 16.773], [4.319, 6.665, 14.2], [1.337, 10.314, 22.455], [2.553, 1.586, 19.815], [8.0, 5.06, 21.976], [10.398, 6.811, 23.982], [8.345, 3.694, 18.424], [7.955, 6.815, 23.931], [7.046, 1.497, 17.942], [6.591, 3.309, 22.456], [7.915, 1.769, 19.77], [1.34, 3.315, 22.457], [2.976, 6.738, 18.171], [6.6, 6.803, 20.34], [8.002, 1.564, 21.975], [5.213, 7.012, 16.498], [7.959, 3.312, 23.933], [2.573, 5.132, 19.707], [4.0, 8.558, 23.554], [9.25, 8.561, 23.559], [4.317, 5.044, 16.997], [6.586, 6.808, 22.457], [9.253, 5.061, 23.56], [2.706, 6.813, 23.924], [4.005, 1.558, 23.557], [1.827, 6.852, 20.426], [6.677, 4.997, 19.287], [6.588, 10.31, 22.456], [0.221, 8.563, 22.169], [3.699, 4.477, 13.243], [4.459, 9.216, 19.45], [4.336, 1.075, 14.041], [4.84, 10.042, 16.561], [9.254, 1.564, 23.56], [1.945, 7.429, 16.639], [0.223, 1.567, 22.17], [2.751, 5.058, 21.971], [1.336, 6.812, 22.453], [1.762, 9.007, 17.95], [1.447, 1.492, 18.148], [0.221, 5.062, 22.167], [6.218, 4.314, 17.354], [10.272, 3.733, 16.853], [6.712, 3.319, 20.372], [1.804, 10.26, 13.287], [5.005, 3.158, 14.409], [8.762, 1.614, 15.764], [6.328, 10.425, 12.936], [6.168, 2.801, 12.713], [1.904, 4.082, 13.164], [3.698, 3.217, 15.822], [6.977, 5.775, 12.803], [5.57, 8.308, 14.261], [9.764, 10.223, 14.117], [7.532, 9.746, 15.324], [2.938, 5.975, 15.533], [9.816, 5.318, 17.882], [2.022, 0.937, 15.784], [6.016, 8.668, 16.13], [9.96, 8.332, 9.181], [5.364, 4.98, 14.913], [6.86, 8.871, 17.899], [3.013, 10.428, 14.729], [4.611, 5.08, 19.152], [8.055, 4.439, 15.191], [7.793, 3.059, 16.604]]}, "structure_after_r2SCAN": {"cell_angstrom": [10.5, 10.5, 29.0], "elements": "O O O O O Si Si Si Si O Si Si O O O O O O O O Si Si O O Si Si O O O O Si O O Si Si O O Si O O Si Si Si Si O Si O O O O O O Si Si O O O Si O O O O O Si O O O O O Si O O Hf O Hf Hf Hf Hf O O O O O O O O O O O Hf O O O O O O O O O O O O O O Hf Hf Hf O O O O O Hf Hf Hf O O O O O Hf Hf Hf Hf Hf Hf O Hf O Hf Hf O O O O O Hf Hf O O Hf O O O O O O O Nb O Sr O Nb O O O O O O Nb O Nb Sr O O Nb O O Nb", "tags": "0110100111100100111001010110001111000011111110111000011100000000001110012211112111212112212221211212122112122121212112121221222211221111212221121111111111111111111111111", "positions_angstrom": [[1.5, 6.109, 8.349], [10.569, 10.32, 11.43], [0.58, 8.161, 12.681], [9.453, 1.032, 5.022], [9.543, 6.166, 13.496], [4.208, 8.184, 6.027], [9.647, 2.476, 5.817], [8.37, 5.082, 13.564], [10.366, 6.78, 12.211], [4.037, 9.245, 10.481], [8.148, 4.512, 9.203], [3.072, 6.487, 8.216], [7.533, 4.379, 7.718], [1.472, 3.535, 14.563], [8.498, 3.562, 5.404], [2.8, 2.696, 7.341], [2.173, 1.505, 9.595], [2.05, 2.61, 11.986], [6.058, 7.59, 11.045], [9.347, 2.106, 7.38], [7.524, 4.675, 6.132], [0.588, 9.744, 12.87], [7.769, 8.031, 7.461], [7.709, 3.246, 10.142], [6.704, 9.218, 7.491], [0.63, 5.312, 9.462], [8.785, 7.556, 11.533], [3.265, 4.152, 5.257], [8.193, 6.123, 5.748], [9.105, 8.671, 5.221], [1.482, 2.636, 10.495], [6.555, 2.481, 15.323], [9.135, 0.306, 9.495], [9.62, 0.987, 10.886], [9.963, 10.041, 5.534], [0.976, 9.902, 5.014], [5.645, 8.907, 6.306], [2.952, 1.328, 8.206], [5.93, 0.595, 10.72], [10.402, 2.325, 10.525], [7.392, 6.724, 11.342], [4.4, 7.687, 10.858], [9.243, 0.094, 15.347], [7.678, 2.891, 11.737], [9.757, 4.631, 8.978], [2.338, 2.895, 5.785], [10.103, 10.05, 16.57], [3.726, 6.73, 9.706], [7.606, 5.804, 10.01], [3.351, 7.867, 7.38], [0.69, 3.065, 5.652], [9.98, 10.101, 7.156], [4.397, 5.188, 5.895], [5.082, 10.29, 9.69], [5.931, 9.154, 8.873], [8.722, 3.875, 12.513], [5.934, 4.643, 5.692], [2.359, 10.478, 5.629], [3.961, 5.355, 7.464], [3.424, 9.337, 5.207], [2.252, 0.192, 7.261], [2.692, 1.472, 5.035], [4.458, 0.77, 8.47], [8.807, 7.499, 6.354], [10.143, 7.243, 7.217], [4.354, 6.725, 5.28], [0.207, 6.439, 10.56], [1.639, 4.154, 9.978], [8.392, 1.38, 11.851], [9.003, 0.622, 7.937], [7.481, 0.161, 7.508], [3.885, 7.234, 12.318], [4.373, 5.131, 23.344], [5.523, 3.38, 23.769], [8.113, 8.382, 19.45], [1.915, 2.917, 16.488], [3.036, 8.571, 19.503], [0.462, 10.296, 18.324], [10.773, 3.39, 23.773], [1.992, 10.328, 20.035], [1.201, 5.704, 12.558], [2.179, 3.399, 20.15], [3.081, 3.387, 23.72], [10.025, 1.276, 19.244], [5.844, 5.131, 21.955], [2.886, 4.201, 17.67], [0.772, 5.308, 18.987], [5.843, 8.633, 21.953], [10.77, 10.388, 23.768], [5.843, 0.174, 18.292], [8.328, 10.387, 23.718], [8.37, 8.637, 21.761], [5.844, 1.634, 21.95], [8.547, 6.374, 18.315], [3.079, 10.384, 23.716], [7.275, 10.45, 19.9], [3.224, 8.561, 15.011], [3.123, 1.639, 21.761], [4.653, 1.626, 18.825], [3.121, 8.638, 21.756], [9.964, 8.825, 19.196], [5.52, 10.383, 23.766], [5.518, 6.881, 23.768], [0.432, 6.666, 16.516], [4.628, 6.697, 14.092], [1.709, 10.389, 22.243], [2.899, 1.657, 19.621], [8.372, 5.135, 21.763], [10.769, 6.886, 23.769], [8.646, 3.783, 18.236], [8.327, 6.89, 23.719], [7.364, 1.567, 17.744], [6.962, 3.383, 22.243], [8.252, 1.83, 19.585], [1.712, 3.39, 22.245], [3.298, 6.786, 17.97], [6.947, 6.885, 20.135], [8.373, 1.639, 21.762], [5.517, 7.057, 16.295], [8.33, 3.387, 23.72], [2.892, 5.206, 19.529], [4.371, 8.632, 23.341], [9.622, 8.636, 23.346], [4.604, 5.089, 16.847], [6.958, 6.883, 22.244], [9.625, 5.136, 23.347], [3.077, 6.888, 23.712], [4.376, 1.633, 23.344], [2.158, 6.938, 20.215], [6.99, 5.07, 19.11], [6.96, 10.384, 22.243], [0.593, 8.638, 21.956], [3.942, 4.484, 13.1], [4.799, 9.272, 19.214], [4.584, 1.104, 13.893], [5.142, 10.096, 16.355], [9.625, 1.638, 23.348], [2.229, 7.464, 16.466], [0.595, 1.642, 21.957], [3.122, 5.133, 21.759], [1.707, 6.887, 22.24], [2.065, 9.054, 17.751], [1.798, 1.522, 17.959], [0.593, 5.137, 21.954], [6.49, 4.329, 17.203], [10.577, 3.764, 16.726], [7.04, 3.379, 20.162], [2.1, 10.248, 13.101], [5.223, 3.169, 14.272], [9.024, 1.699, 15.557], [6.549, 10.427, 12.827], [6.311, 2.855, 12.567], [2.123, 4.207, 13.046], [3.949, 3.22, 15.693], [7.113, 5.862, 12.742], [5.859, 8.361, 14.082], [10.078, 10.333, 13.963], [7.826, 9.815, 15.119], [3.229, 5.995, 15.386], [10.12, 5.391, 17.673], [2.244, 0.986, 15.562], [6.333, 8.717, 15.943], [10.068, 8.357, 9.174], [5.621, 4.986, 14.792], [7.194, 8.941, 17.681], [3.276, 10.455, 14.573], [4.926, 5.172, 18.988], [8.292, 4.518, 15.083], [8.043, 3.101, 16.465]]}, "run_times": ["melt and quench of 2 cells with the learned potential PET-MAD, 64 runs (169 atoms): 2,205 to 4,944 s each on 4 vCPUs (AMD EPYC, Intel Xeon).", "r²SCAN relaxation, 128 runs (169 atoms): 111 to 1,099 s each on 16 vCPUs (AMD EPYC, Intel Xeon).", "HSE06 single point, 4 runs (169 atoms): 455 to 618 s each on 16 vCPUs (AMD EPYC)."]}